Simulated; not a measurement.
{"formula": "Mn3Sb(PO4)4", "space_group": "Pm", "property": "effective masses", "method": {"name": "r²SCAN+U without spin–orbit coupling or phonons, as the bare bands' conductivity masses, averaged over each edge's carriers at 300 K", "program": "The DFT code and BoltzTraP2 26.3.1"}, "notes": ["A carrier's mass is the harmonic mean over directions.", "The distance to the next band is the least at one k-point, among the states within 0.1 eV of the edge.", "The moments are held in their order, which a real crystal may have lost at 300 K. Another order, even of nearly the same energy, can halve or double a heavy mass.", "Values are capped at 50 mₑ. A heavier mass is only rough, and the interpolation's noise can make it far too light.", "These masses can depend strongly on the U, and with the same U two codes differed by a quarter in one of our tests. Real carriers in such a crystal may hop as small polarons, which are left out.", "The remaining notes are on the crystal's structure and ground state.", "In our tests on oxides of divalent Mn or Ni, the gap in r²SCAN with a U was mostly too narrow, by up to 1.8 eV.", "r²SCAN+U can choose the wrong magnetic order, or give one to a crystal that really has none."], "caution": "Some of these results are doubtful; see the notes after them.", "values": {"electron_mass_mₑ": 1.3, "electron_masses_by_direction_mₑ": {"along b": 0.57, "along a": 1.9, "along c": 8.9}, "electron_density_of_states_mass_mₑ": 1.6, "effective_density_of_conduction_states_at_300_K_per_cm3": 4.9e+19, "distance_to_the_next_conduction_band_of_its_spin_eV": 0.06, "hole_mass_mₑ": 21, "hole_masses_by_direction_mₑ": {"along b": 7.2, "at 2° from c": "over 50", "at 2° from the normal to the bc plane": "over 50"}, "hole_density_of_states_mass_mₑ": 12, "effective_density_of_valence_states_at_300_K_per_cm3": 1.1e+21, "distance_to_the_next_valence_band_of_its_spin_eV": 0.15}, "structure": {"cell": {"a": 4.871, "b": 5.96, "c": 9.88, "beta": 89.39}, "sites": [["Mn", "1a", 0, 0, 0], ["Mn", "1a", 0.3376, 0, 0.5055], ["Mn", "1b", 0.5001, 0.5, 0.949], ["Sb", "1b", 0.8454, 0.5, 0.4316], ["P", "1a", 0.5473, 0, 0.821], ["P", "1a", 0.8225, 0, 0.3007], ["P", "1b", 0.0312, 0.5, 0.1299], ["P", "1b", 0.2633, 0.5, 0.6246], ["O", "1a", 0.1217, 0, 0.33], ["O", "1a", 0.2339, 0, 0.8508], ["O", "1a", 0.573, 0, 0.667], ["O", "1a", 0.749, 0, 0.1534], ["O", "1b", 0.1175, 0.5, 0.2881], ["O", "1b", 0.2457, 0.5, 0.7726], ["O", "1b", 0.5686, 0.5, 0.5759], ["O", "1b", 0.7239, 0.5, 0.1318], ["O", "2c", 0.1699, 0.2953, 0.0642], ["O", "2c", 0.1032, 0.305, 0.5496], ["O", "2c", 0.6935, 0.2021, 0.8861], ["O", "2c", 0.6721, 0.2058, 0.3765]], "relaxed_in": "r²SCAN+U (U = 1.7 eV on Mn)", "starting_structure": "a calculated one from the Materials Project"}, "ground_state": {"method": "r²SCAN+U", "program": "dft", "energy_above_hull_meV_per_atom": 77, "magnetic_order": "antiferromagnetic"}, "notes_on_the_results": {"notes": ["Holes: 7.19 mₑ along b, 250 at 2° from c and 1100 at 2° from the normal to the bc plane, with a harmonic mean of 20.8. Their density-of-states mass, with all bands and valleys, is 12.3 mₑ. At the edge's own wavevector, the next band of its spin lies 0.53 eV lower. Among the states within 0.1 eV of the edge, that vertical distance falls to about 0.15 eV.", "The gap of these bands, 0.37 eV, is well under HSE06's, 1.25, but HSE06 can overstate the gaps of such compounds, so either may be the nearer.", "The real crystal may be a metal, without these band edges.", "The magnetic cell is twice as large as the crystal's primitive cell. That folds the bands, so the next band can be the same one, brought from another wavevector.", "The remaining notes are on the crystal's structure and ground state.", "The crystal's relaxation moved far from the starting structure."], "on_the_method": {"known_error": "We have no test on magnets or on bands as narrow as its holes', whose masses depend strongly on the functional and the U, and whose real carriers often hop as small polarons."}}, "run_times": {"this_property": ["r²SCAN+U single point with band energies, 5 runs (48 atoms, 160 k-points, spin-polarised): from 3.1 min (bands at 30 k-points) to 13 min (bands at 320 k-points) on 16 vCPUs, summing to 43 min.", "BoltzTraP2, band interpolation and Boltzmann transport (48 atoms, 10 bands, 441 irreducible k-points): 5 s on 4 vCPUs (AMD EPYC).", "Together these used 11 vCPU-hours."]}}